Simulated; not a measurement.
{"formula": "LaPdGe", "space_group": "P-6m2", "property": "optical response and colour of a metal", "method": {"name": "r²SCAN", "program": "dft", "known_error": "In our tests on 21 metals, its reflectance near 633 nm missed the measured one by 4 percentage points in the median, but by 19 to 28 in copper, TiN and AuAl₂, and in an earlier test by 38 in VN."}, "notes": ["The spectrum is that of independent particles, without local fields or spin–orbit coupling. The free electrons' damping isn't calculated, but taken as 0.1 eV. The transitions between bands are smeared by 0.1 eV, and their lifetimes, which would smooth peaks and dips, are left out.", "A reflectance is a flat surface's at normal incidence, and the colour is that of its mirror reflection in daylight. They and ε are means over polarisations. The film is free-standing and has that mean ε, and the sunlight is AM1.5G. The sphere is far smaller than the wavelength, and a value for a range is a mean over photon energy. The dip is the lowest clear local minimum from 390 to 750 nm, and its place is only rough.", "r²SCAN misplaces the f levels of La, so the transitions from or to them are unreliable.", "The lowest plasmon is taken as the first energy at which ε₁ rises through zero with an ε₂ under 2, or under 5 if that zero is sharp. The strongest peak of energy loss can lie far higher. Over 8 eV ε₁ often grazes zero, so the plasmon can be many eV wide, and another zero could have counted. Its energy hasn't been tested against measurement."], "caution": "The crystal's structure or ground state is in some doubt; see the notes after the results.", "structure": {"cell": {"a": 4.463, "c": 3.948}, "sites": [["La", "1a", 0, 0, 0], ["Pd", "1d", "1/3", "2/3", 0.5], ["Ge", "1f", "2/3", "1/3", 0.5]], "relaxed_in": "r²SCAN", "starting_structure": "a calculated one from the Open Quantum Materials Database"}, "values": {"unscreened_plasma_energy_of_free_electrons_eV": 3.83, "least_unscreened_plasma_energy_over_polarisations_eV": 3.67, "polarisation_of_plasmon_and_onset": "along c", "lowest_plasmon_eV": 12.65, "interband_onset_eV": null, "reflectance_percent": {"450 nm": 43, "550 nm": 39, "633 nm": 46, "650 nm": 50}, "permittivity_at_633_nm": {"ε1": -0.56, "ε2": 11}, "dip_in_reflectance": {"wavelength_nm": 560, "reflectance_percent": 39}, "interband_ε2": {"0.5 eV": 39, "0.75 eV": 25, "1 eV": 14, "1.25 eV": 12, "1.5 eV": 17, "2 eV": 10, "3 eV": 10, "5 eV": 9.0}, "plasmonic_quality_−ε1/ε2_at_633_nm": 0.05, "colour_CIELAB": {"L*": 70, "a*": 3, "b*": -2, "C*": 4}, "sunlight_absorbed_by_an_opaque_piece_percent": 50, "daylight_through_a_10_nm_film_percent": 37, "width_of_hyperbolic_range_eV": 0.0, "absorption_of_a_small_sphere_in_water_um2_per_um3": {"400 to 700 nm": 18, "700 to 1350 nm": 7.3}, "mean_interband_ε2_from_800_to_2500_nm": 20}, "ground_state": {"method": "r²SCAN", "program": "dft", "energy_above_hull_meV_per_atom": 19, "magnetic_order": "none"}, "notes_on_the_results": {"notes": ["The free electrons' plasma energy is 3.83 eV (3.7 across c and 4.1 along c). The plasmon is given for light polarised along c, where the crystal conducts best. That polarisation's ε₁ first rises through zero at 1.24 eV, but with an ε₂ of 8.6 that is too damped to count as a plasmon. The lowest zero that is sharp, or has little loss, is the plasmon at 12.65 eV. By axis, the lowest plasmons are: 7.51 eV (a zero at 1.11 eV is too damped) across c and none under 8 eV (a zero at 1.24 eV is too damped) along c.", "Up to 8 eV, the mean ε₂ of the transitions between bands has local peaks of 28 at 1.6 eV and 13 at 2.5 eV. For light polarised along c, the ε₂ of the transitions between bands is already over 1 at 0.3 eV, the lowest energy that is looked at, so no onset is given. A clear window, in which it stays under 1 just above the plasmon, is looked for only where the plasmon lies under 5 eV.", "At 633 nm, by axis, ε is −3.1 + 11i across c and 4.4 + 11i along c. Depending on the polarisation, it reflects 50% across c and 39% along c, a contrast of 11 points.", "Between 0.5 and 5 eV, a small sphere of it in water absorbs with its most prominent peak at 1.19 eV, where its cross-section for each volume is 9.6 μm² per μm³ and ε is −1.9 + 8.8i for the polarisation that absorbs most. By 5 eV that cross-section has risen further, to 54. The sphere's plasmon needs ε₁ near −3.5 and a small ε₂.", "From 4.11 eV to 5.22 eV, ε₁ is negative for one polarisation and positive for another, and that is the widest of several such stretches. But to count as hyperbolic it has to be larger in size than ε₂ in both, and no such range is 0.05 eV wide. Within that stretch it comes nearest at 4.79 eV, where ε is 2.3 + 8.8i across c and −1.9 + 7.2i along c.", "The remaining notes are on the crystal's structure and ground state.", "The crystal lies 19 meV per atom above another structure of this formula, one built by analogy with a form of PrPdGe, in space group Pnma."]}, "run_times": {"this_property": ["r²SCAN single point with independent-particle optics (3 atoms, 1,100 k-points, 59 bands, k·p interpolation between the k-points): 17 s on 4 vCPUs (AMD EPYC)."]}}